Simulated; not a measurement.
{"series": "Mo through openings in monolayer GaS", "what_changes": "the opening", "about": "These values are gathered from the members' own records, and the series may have further members that aren't given here. A pair of members is compared in the methods that have both. The methods disagree on it if two put it in opposite orders, each by more than any stated margin, and it's otherwise too close to tell if one is within that margin. Signs are counted likewise. A percentage is null where the mean size is within the margin. Agreement between methods doesn't show that they're right.", "quantities": [{"quantity": "the barrier for one neutral atom to pass through, from where it lands on the upper face (0 where it falls into the opening; a low one can hide a deep trap, as it leaves out the energy to get away), in eV", "methods_and_checks": ["Plane-wave PAW DFT in our DFT code, on a neutral, free-standing sheet. r²SCAN+rVV10 (in TaS₂ and NbS₂, rev-vdW-DF2) relaxed the minima and paths, which the learned potential PET-MAD-S 1.6 proposed, and the other functionals are single points at its structures. The barriers are unchecked, as we found no measured one for a metal's passage through a known opening. Against related measurements, mostly on supported sheets or bulk crystals, r²SCAN+rVV10 missed two of our marks. Taking a top under the free atom's energy plus 0.3 eV as passable, it gave 4 of 5 reported outcomes (3 of them inferred with DFT's help), but not the only one that was blocked, Au at bilayer silica. For K on graphene it gave a binding 46% (0.46 eV) stronger, and a height just over 7% lower, than those on graphite, against marks of 25% and 7%. It met our marks on 6 bond lengths in graphene's holes (1.2% off on average; 4 are EXAFS fits of N-doped carbon powders) and on adatoms' sites and magnetism (5 of 6 right, but not Co's site). The search can miss a lower path or minimum. A second one, with other random starts and twice the effort, moved 5 of 58 random cases' barriers by over 0.1 eV: one down by 0.4 eV (53%), and four up by 8 to 14%. Another learned potential led DFT to a barrier over 0.1 eV lower in 2 of 27 (by 4 to 5%), and to such a deeper minimum in 1 of 28 (by 7% of its binding). Cells about twice as large moved 10 barriers by 0.05 eV on average (1.5% of their mean, but 45% of the smallest), and their binding energies by up to 7%, though the cases that depend most on the k-mesh weren't among them. In 4 cases VASP, on the same structures, differed by up to 0.02 eV in the barrier (at most 8%) and up to 0.13 eV in the binding energy (29% of that one)."], "members": [{"member": "no defect", "note": "A trap lies on the path, out of which the atom has to climb about 1.8 eV in r²SCAN+rVV10, more than the barrier from above. The highest hop stays outside the sheet, on one face, so the crossing itself is easier than the barrier. In r²SCAN+rVV10 the cell's moment is 6 μB at the upper landing and 4 at the top, so the barrier assumes that the spin changes freely on the way. The top is a crossing of two electronic states, and not a smooth saddle. Other functionals would put that crossing elsewhere, so their single points there are probably too low.", "r²SCAN+rVV10": 0.43, "HSE06+rVV10": 0.32, "rev-vdW-DF2": 0.16, "RPBE": 0.34}, {"member": "one S vacancy in the upper face", "note": "A trap lies on the path, out of which the atom has to climb about 4.2 eV in r²SCAN+rVV10, more than the barrier from above. On the way from below the atom meets a trap, out of which it has to climb about 2.8 eV in r²SCAN+rVV10, more than the barrier from that side. In r²SCAN+rVV10 the cell's moment is 2 μB at the upper landing and 4 at the top, so the barrier assumes that the spin changes freely on the way.", "r²SCAN+rVV10": 2.17, "HSE06+rVV10": 2.11, "rev-vdW-DF2": 2.04, "RPBE": 1.94}], "agreement": {"margin": 0.1, "all methods": {"on_each_member's_sign": {"agree": 2, "disagree": 0}, "on_each_pair's_order": {"agree": 1, "disagree": 0}}, "HSE06+rVV10 against r²SCAN+rVV10": {"on_each_member's_sign": {"agree": 2, "disagree": 0}, "on_each_pair's_order": {"agree": 1, "disagree": 0}, "mean_difference": -0.085, "mean_absolute_difference_as_percent_of_the_mean_size": 6.5, "mean_absolute_difference_in_changes_between_members_as_percent_of_their_mean_size": 2.9}, "rev-vdW-DF2 against r²SCAN+rVV10": {"on_each_member's_sign": {"agree": 2, "disagree": 0}, "on_each_pair's_order": {"agree": 1, "disagree": 0}, "mean_difference": -0.2, "mean_absolute_difference_as_percent_of_the_mean_size": 15.4, "mean_absolute_difference_in_changes_between_members_as_percent_of_their_mean_size": 8.0}, "RPBE against r²SCAN+rVV10": {"on_each_member's_sign": {"agree": 2, "disagree": 0}, "on_each_pair's_order": {"agree": 1, "disagree": 0}, "mean_difference": -0.16, "mean_absolute_difference_as_percent_of_the_mean_size": 12.3, "mean_absolute_difference_in_changes_between_members_as_percent_of_their_mean_size": 8.0}}}, {"quantity": "the atom's binding energy in the deepest minimum that was found at the opening with the sheet's atoms in their places, from the free atom (positive where it binds), in eV", "methods_and_checks": ["Plane-wave PAW DFT in our DFT code, on a neutral, free-standing sheet. r²SCAN+rVV10 (in TaS₂ and NbS₂, rev-vdW-DF2) relaxed the minima and paths, which the learned potential PET-MAD-S 1.6 proposed, and the other functionals are single points at its structures. The barriers are unchecked, as we found no measured one for a metal's passage through a known opening. Against related measurements, mostly on supported sheets or bulk crystals, r²SCAN+rVV10 missed two of our marks. Taking a top under the free atom's energy plus 0.3 eV as passable, it gave 4 of 5 reported outcomes (3 of them inferred with DFT's help), but not the only one that was blocked, Au at bilayer silica. For K on graphene it gave a binding 46% (0.46 eV) stronger, and a height just over 7% lower, than those on graphite, against marks of 25% and 7%. It met our marks on 6 bond lengths in graphene's holes (1.2% off on average; 4 are EXAFS fits of N-doped carbon powders) and on adatoms' sites and magnetism (5 of 6 right, but not Co's site). The search can miss a lower path or minimum. A second one, with other random starts and twice the effort, moved 5 of 58 random cases' barriers by over 0.1 eV: one down by 0.4 eV (53%), and four up by 8 to 14%. Another learned potential led DFT to a barrier over 0.1 eV lower in 2 of 27 (by 4 to 5%), and to such a deeper minimum in 1 of 28 (by 7% of its binding). Cells about twice as large moved 10 barriers by 0.05 eV on average (1.5% of their mean, but 45% of the smallest), and their binding energies by up to 7%, though the cases that depend most on the k-mesh weren't among them. In 4 cases VASP, on the same structures, differed by up to 0.02 eV in the barrier (at most 8%) and up to 0.13 eV in the binding energy (29% of that one)."], "members": [{"member": "no defect", "note": "The top is a crossing of two electronic states, and not a smooth saddle. Other functionals would put that crossing elsewhere, so their single points there are probably too low.", "r²SCAN+rVV10": 2.51, "HSE06+rVV10": 2.65, "rev-vdW-DF2": 3.26, "RPBE": 2.33}, {"member": "one S vacancy in the upper face", "r²SCAN+rVV10": 4.63, "HSE06+rVV10": 4.77, "rev-vdW-DF2": 5.14, "RPBE": 4.16}], "agreement": {"margin": 0.1, "all methods": {"on_each_member's_sign": {"agree": 2, "disagree": 0}, "on_each_pair's_order": {"agree": 1, "disagree": 0}}, "HSE06+rVV10 against r²SCAN+rVV10": {"on_each_member's_sign": {"agree": 2, "disagree": 0}, "on_each_pair's_order": {"agree": 1, "disagree": 0}, "mean_difference": 0.14, "mean_absolute_difference_as_percent_of_the_mean_size": 3.9, "mean_absolute_difference_in_changes_between_members_as_percent_of_their_mean_size": 0.0}, "rev-vdW-DF2 against r²SCAN+rVV10": {"on_each_member's_sign": {"agree": 2, "disagree": 0}, "on_each_pair's_order": {"agree": 1, "disagree": 0}, "mean_difference": 0.63, "mean_absolute_difference_as_percent_of_the_mean_size": 17.6, "mean_absolute_difference_in_changes_between_members_as_percent_of_their_mean_size": 11.3}, "RPBE against r²SCAN+rVV10": {"on_each_member's_sign": {"agree": 2, "disagree": 0}, "on_each_pair's_order": {"agree": 1, "disagree": 0}, "mean_difference": -0.325, "mean_absolute_difference_as_percent_of_the_mean_size": 9.1, "mean_absolute_difference_in_changes_between_members_as_percent_of_their_mean_size": 13.7}}}]}